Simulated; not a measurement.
{"formula": "Ra2YbSbO6", "space_group": "Fm-3m", "property": "relaxed structure and formation energy", "method": {"name": "r²SCAN", "program": "dft", "known_error": "On oxides and halides in our tests, it missed measured formation enthalpies by 0.07 eV per atom and volumes by 1% on average."}, "notes": ["A learned potential took the relaxation's first steps, and DFT finished it. No distortion of lower symmetry was looked for, except any that an order of spins or orbitals brings, so the crystal may be unstable against one.", "The hull is built from a list of measured and predicted phases of these elements, in the same method. Most of those were relaxed by a learned potential and then loosely by DFT, which in a few left the potential's cell as it was.", "The formation energy is relative to bcc Ra, fcc Yb, rhombohedral Sb and O₂ molecules.", "Our list of phases has no other structure of this formula, so none was compared.", "Nearly all the compounds of Ra from which the hull is built are copies of like elements' compounds, so a missing competing phase is likelier than usual.", "r²SCAN binds trivalent Yb too weakly, by about 0.6 eV for each Yb atom beyond its usual error, and divalent YbCl₂ by 0.4, in our tests against measurement. It also puts Yb's filled 4f levels too high, which narrows the gap of a compound of divalent Yb or closes it.", "Radium has no stable isotope, so this crystal is radioactive.", "Its gap is called direct or indirect in the zone of the magnetic cell, which is twice as large as the crystal's primitive cell and folds its bands.", "Beside the open 4f shell of trivalent Ce, Eu or Yb, the gap in r²SCAN usually opens at the 4f levels, and was 4 to 8 times too narrow in our tests on five oxides.", "r²SCAN can choose the wrong magnetic order, or give one to a crystal that really has none."], "caution": "Some of these results are doubtful; see the notes after them.", "values": {"formation_energy_eV_per_atom": -2.772, "energy_above_hull_meV_per_atom": 0, "cohesive_energy_eV_per_atom": 5.23, "band_gap_eV": 0.8, "gap_is_direct": false, "least_direct_gap_eV": 0.94, "density_g_per_cm3": 9.21, "volume_Å3_per_atom": 15.2, "magnetic_order": "antiferromagnetic", "kind_of_order_is_decided_in_this_method": false, "net_moment_μB_per_formula_unit": 0.0, "dimensions_of_bonding": 3, "is_polar": false, "nearest_neighbours_Å": {"Sb–O": 2.01, "Yb–O": 2.23, "Ra–O": 3.0}, "neighbours": {"Ra": "12 O at 3.00 Å [RaO₁₂ cuboctahedron]", "Yb": "6 O at 2.23 Å [YbO₆ octahedron]", "Sb": "6 O at 2.01 Å [SbO₆ octahedron]", "O": "1 Sb at 2.01 Å, 1 Yb at 2.23 Å and 4 Ra at 3.00 Å"}, "shortest_distances_of_other_pairs_Å": {"Ra–Yb": 3.67, "Ra–Sb": 3.67}, "lowest_mixture_of_other_formulas": [{"formula": "Ra4Sb2O9", "space_group": "P6_3/mmc", "share_of_atoms": 0.75, "formation_energy_eV_per_atom": -2.391, "structure_is_by_analogy": true}, {"formula": "Yb2O3", "space_group": "Ia-3", "share_of_atoms": 0.25, "formation_energy_eV_per_atom": -3.469, "structure_is_from": "the Materials Project"}], "energy_above_that_mixture_meV_per_atom": -112}, "structure": {"cell": {"a": 8.472}, "sites": [["Ra", "8c", 0.25, 0.25, 0.25], ["Yb", "4a", 0, 0, 0], ["Sb", "4b", 0.5, 0.5, 0.5], ["O", "24e", 0.2628, 0, 0]], "relaxed_in": "r²SCAN", "before_relaxation": {"source": "a guess, made by putting other elements into another crystal's structure, with its cell estimated from like compounds, by learned potentials and a fit to DFT's volumes", "space_group": "Fm-3m", "cell": {"a": 8.484}, "sites": [["Ra", "8c", 0.25, 0.25, 0.25], ["Yb", "4a", 0, 0, 0], ["Sb", "4b", 0.5, 0.5, 0.5], ["O", "24e", 0.2619, 0, 0]]}}, "notes_on_the_results": {"notes": ["Through its 12 O, Ra shares faces with 6 Ra, 4 Yb and 4 Sb, and corners with 12 Ra. Through its 6 O, Yb shares faces with 8 Ra, and corners with 6 Sb. Through its 6 O, Sb shares faces with 8 Ra, and corners with 6 Yb.", "The relaxed crystal is itself among the listed phases, one built by analogy with a form of Ba₂YbSbO₆.", "The magnetic order is undecided, since the lowest states are too close to rank with confidence.", "Its bands and formation energy have no values with spin–orbit coupling, since the further runs for that didn't find the crystal's gap again, even without the coupling. In r²SCAN their gaps are 0.67 eV with it and 0.85 eV without it, on their own k-mesh."]}, "run_times": {"relaxation_and_ground_state": ["The learned potential PET-MAD, first guess at the structure, which DFT may not use (10 atoms): 10 s on 4 vCPUs (Intel Xeon).", "r²SCAN single point, 14 runs: from 11 s (10 atoms, 5×5×5 k-mesh, light settings) to 1.9 min (20 atoms, 64 k-points, spin-polarised, light settings) on 4 vCPUs (Intel Xeon), summing to 12 min.", "r²SCAN single point, 4 runs (20 atoms, spin-polarised): from 24 s (64 k-points, light settings) to 5.3 min (294 k-points) on 16 vCPUs, summing to 8.7 min.", "r²SCAN relaxation, 5 runs (spin-polarised): from 26 s (10 atoms, 6×6×6 k-mesh, 6 steps) to 3.1 min (20 atoms, 64 k-points, 4 steps) on 16 vCPUs, summing to 8.0 min.", "r²SCAN single point with band energies, 3 runs (20 atoms, spin-polarised): from 40 s (50 k-points, bands at 10 k-points) to 3.0 min (147 k-points, bands at 151 k-points) on 16 vCPUs (Intel Xeon), summing to 5.5 min.", "r²SCAN+SOC single point with band energies, 2 runs (20 atoms, 50 k-points): 11 min (bands at 10 k-points) and 37 min (with a search for the band edges over many further k-points) on 16 vCPUs (Intel Xeon).", "Together these used 20 vCPU-hours."]}}